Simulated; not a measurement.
{"formula": "BaMgF4", "space_group": "Cmc2_1", "property": "the elastic constants, and the bulk, shear and Young's moduli", "method": {"name": "small strains, starting from the crystal as relaxed in LDA", "program": "our DFT code", "run_in": "LDA", "as_run": ["Our DFT code strained the relaxed crystal, in LDA."], "by_quantity": ["bulk modulus: LDA, Hill's mean"], "in_general": "The cell is strained slightly along each independent direction, its atoms are relaxed, and the elastic constants are read from the stresses, in the ground state's own method and magnetic order. The moduli are Hill's means for a dense polycrystal at 0 K. They say how a perfect crystal gives at first, and nothing of when it yields or breaks. Our DFT code, VASP or ABINIT gives the forces and stresses, and our own scripts fit the constants to them. Outside our DFT code they also relax the atoms, and they correct VASP's stress for its cutoff."}, "notes": ["Our DFT code strained the relaxed crystal, in LDA."], "values": {"bulk_modulus_in_GPa": 66, "shear_modulus_in_GPa": 36, "Young's_modulus_in_GPa": 91}, "structure": {"cell": {"a": 4.042, "b": 14.153, "c": 5.713}, "sites": [["Ba", "4a", 0, 0.1481, 0], ["Mg", "4a", 0, 0.4138, 0.0386], ["F", "4a", 0, 0.0784, 0.5479], ["F", "4a", 0, 0.3022, 0.2367], ["F", "4a", 0, 0.3317, 0.7725], ["F", "4a", 0, 0.4736, 0.352]], "relaxed_in": "LDA", "starting_structure": "a measured one from the Crystallography Open Database"}, "notes_on_the_results": {"notes": ["Elastic constants in GPa (atoms relaxed under strains of about 1%, x along a and y in the plane of a and b): C₁₁ = 161, C₁₂ = 40.4, C₁₃ = 73.6, C₂₂ = 85.2, C₂₃ = 31.1, C₃₃ = 103, C₄₄ = 27.7, C₅₅ = 57.2, C₆₆ = 34.4.", "A polycrystal, by Hill's mean: bulk modulus 66.3 GPa, shear modulus 35.6 GPa, Young's modulus 90.6 GPa, Poisson's ratio 0.27."]}, "run_times": {"this_calculation": ["Our DFT code, LDA relaxation in a fixed cell for the elastic constants, 6 runs (12 atoms, 144 k-points): from 11 s (6 steps) to 31 s (7 steps) on 16 vCPUs, summing to 2.0 min.", "Our DFT code, LDA relaxation in a fixed cell for the elastic constants (12 atoms, 144 k-points, 3 steps): 19 s on 4 vCPUs (AMD EPYC).", "Together these used 33 vCPU-minutes."]}}